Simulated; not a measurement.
{"formula": "Ti3Pt4Sb4", "space_group": "I-42m", "property": "lattice thermal conductivity", "of": {"temperature_K": 300}, "method": {"name": "the phonons' Boltzmann equation with three-phonon, four-phonon and isotope scattering, and wave-like tunnelling between branches, on forces from r²SCAN", "program": "The DFT code, phono3py 4.13 and FourPhonon 1.3, with our own scripts for the force constants", "known_error": "In our test of r²SCAN near 300 K on 44 crystals that are bonded in three dimensions, it lay typically 13% above single crystals' measured values and 50% above polycrystals', and one in ten was off by a factor of 2."}, "notes": ["The conductivity is a mean over directions, for the perfect lattice as it is at 0 K, whether or not that survives to this temperature.", "The force constants were fitted to the forces in 126 randomly displaced supercells, with Born charges found by perturbation theory with r²SCAN.", "The strongest bonds set the cubic forces' share, which says little of a loosely held atom.", "The carriers' medians are weighted by the heat that each mode carries, and that of the free path needn't be the product of the other two. These medians follow whichever modes still carry the heat, so more scattering can raise them.", "Branches are counted from the lowest at each wavevector.", "The phonons' mesh has 810 wavevectors, and a listed mode's share of the heat is that of all its equivalent wavevectors together. The modes nearest Γ also stand for the longer waves that the mesh misses, so their shares, and those of the lowest frequencies, depend on the mesh.", "Tunnelling between branches is in the conductivity, and is left out of the shares of the heat and of the medians.", "The grains' walls are taken to scatter every phonon. The values by axis within one grain include tunnelling.", "The crystal is taken as perfectly ordered, and any mixing of its elements on one kind of site, as in a solid solution, would usually lower the conductivity, and greatly if their masses differ widely.", "An element's sites are numbered in the order in which the structure lists them.", "Wavevectors q are in the reciprocal axes of the conventional cell.", "The values leave out spin–orbit coupling."], "caution": "The crystal's structure or ground state is in some doubt; see the notes after the results.", "values": {"conductivity_W_per_m_K": 13, "conductivity_by_axis_W_per_m_K": {"a": 13, "b": 13, "c": 12}, "isotopically_pure_conductivity_W_per_m_K": 13, "conductivity_in_100_nm_grains_W_per_m_K": 5.5, "conductivity_by_axis_within_one_100_nm_grain_W_per_m_K": {"a": 5.8, "b": 5.8, "c": 5.0}, "frequency_below_which_heat_is_carried_in_100_nm_grains_cm-1": {"50%": 57, "90%": 105}, "percent_of_heat_by_the_lowest_three_branches_in_100_nm_grains": 68, "lattice_thermal_diffusivity_mm2_per_s": 7.0, "isochoric_heat_capacity_MJ_per_m3_K": 1.83, "heat_carriers": {"median_free_path_nm": 140, "median_speed_km_per_s": 2.2, "median_lifetime_ps": 55, "percent_of_heat_capacity_that_carries_half_the_heat": 1.1}, "frequency_below_which_heat_is_carried_cm-1": {"50%": 45, "90%": 84}, "percent_of_heat_by_frequency_cm-1": {"0 to 20": 9, "20 to 40": 32, "40 to 60": 32, "60 to 80": 14, "80 to 100": 7, "100 to 120": 2, "over 120": 3}, "percent_of_heat_by_branch": {"1": 30, "2": 24, "3": 30, "4": 3, "5": 2, "6": 2, "7 to 33": 9}, "modes_that_carry_the_most_heat": [{"branch": 3, "at": "q = (1/9, 0, 0)", "equivalent_wavevectors": 4, "frequency_cm-1": 25, "speed_km_per_s": 4.2, "lifetime_ps": 220, "percent_of_heat": 5.0}, {"branch": 3, "at": "q = (1/9, 0, 1/5)", "equivalent_wavevectors": 8, "frequency_cm-1": 36, "speed_km_per_s": 4.3, "lifetime_ps": 86, "percent_of_heat": 3.4}, {"branch": 3, "at": "q = (0, 0, 1/5)", "equivalent_wavevectors": 2, "frequency_cm-1": 23, "speed_km_per_s": 4.2, "lifetime_ps": 280, "percent_of_heat": 2.8}, {"branch": 1, "at": "q = (1/9, 0, 0)", "equivalent_wavevectors": 4, "frequency_cm-1": 14, "speed_km_per_s": 2.4, "lifetime_ps": 280, "percent_of_heat": 2.2}, {"branch": 2, "at": "q = (1/9, 0, 0)", "equivalent_wavevectors": 4, "frequency_cm-1": 15, "speed_km_per_s": 2.5, "lifetime_ps": 260, "percent_of_heat": 2.1}, {"branch": 2, "at": "q = (1/9, 0, 1/5)", "equivalent_wavevectors": 8, "frequency_cm-1": 20, "speed_km_per_s": 2.5, "lifetime_ps": 160, "percent_of_heat": 2.1}, {"branch": 1, "at": "q = (1/9, 0, 1/5)", "equivalent_wavevectors": 8, "frequency_cm-1": 16, "speed_km_per_s": 1.9, "lifetime_ps": 240, "percent_of_heat": 1.9}, {"branch": 3, "at": "q = (2/9, 1/9, 1/5)", "equivalent_wavevectors": 16, "frequency_cm-1": 62, "speed_km_per_s": 3.7, "lifetime_ps": 42, "percent_of_heat": 1.9}], "heat_capacity_weighted_anharmonic_linewidth_percent_of_frequency": 0.42, "cubic_forces_at_classical_thermal_displacements_percent_of_harmonic": 15, "four_phonon_percent_of_heat_carrying_phonons_scattering": 4, "tunnelling_percent_of_conductivity": 1}, "structure": {"cell": {"a": 6.207, "c": 12.18}, "sites": [["Ti", "2a", 0, 0, 0], ["Ti", "4d", 0, 0.5, 0.25], ["Pt", "8i", 0.2319, 0.2319, 0.1309], ["Sb", "4c", 0, 0.5, 0], ["Sb", "4e", 0, 0, 0.2684]], "relaxed_in": "r²SCAN", "starting_structure": "a calculated one from the Open Quantum Materials Database"}, "ground_state": {"method": "r²SCAN", "program": "dft", "energy_above_hull_meV_per_atom": 0, "magnetic_order": "none"}, "notes_on_the_results": {"notes": ["The conductivity would be 4% higher without four-phonon scattering, and 1% lower in the relaxation-time approximation.", "Our own correction for the longest sound waves, which phono3py's mesh samples poorly, gives 12% of the conductivity.", "By the fitted force constants, the lowest optical mode at Γ is 90 cm⁻¹, with 65% of its kinetic energy on Pt and 35% on Sb (18% on Sb2 and 17% on Sb1); and the lowest mode of the waves that double the cell, at q = (1/2, 0, 1/2), is 54 cm⁻¹, with 58% of its kinetic energy on Pt and 35% on Sb (19% on Sb1 and 16% on Sb2). A mode can be low because its atoms are heavy, so these shares needn't show which atom is held most loosely.", "A separate calculation of its harmonic spectrum, by frozen waves, found no imaginary mode at its own wavevectors.", "The remaining notes are on the crystal's structure and ground state.", "Without spin–orbit coupling, a narrow gap in r²SCAN of a compound of Sb, Te, Hg or Tl can be too wide as well as too narrow."]}, "run_times": {"this_property": ["Drawing of randomly displaced supercells: 1 s on 4 vCPUs (AMD EPYC).", "r²SCAN single point, 102 runs: from 9 s (44 atoms, 9 k-points) to 38 s (55 atoms, 16 k-points) on 16 vCPUs (AMD EPYC), summing to 33 min.", "r²SCAN single point, 28 runs (33 atoms): from 27 s to 48 s (both of those: 12 k-points) on 4 vCPUs (AMD EPYC), summing to 17 min.", "r²SCAN DFPT permittivity and Born charges with their ground state (11 atoms, 5×5×5 k-mesh, further k-points of its own for the field's response): 19 s on 16 vCPUs (AMD EPYC).", "phono3py and FourPhonon, phonon Boltzmann transport with three-phonon scattering and randomly sampled four-phonon processes, after a fit of force constants to given forces (11 atoms, 810 three-phonon q-points): 3.4 min on 16 vCPUs (AMD EPYC).", "Together these used 11 vCPU-hours."]}}